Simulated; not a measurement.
{"formula": "Fe7Co", "space_group": "Cmmm", "property": "magnetic moments under pressure", "method": {"name": "r²SCAN, from cells of slightly less and more volume with the shape and atoms relaxed, at 0 K", "program": "dft", "known_error": "In our tests of r²SCAN on three strongly magnetic metals, the net moment's fall with pressure was within 12% of the measured one in two of them, but three times too small in YFe₂, and in 29 crystals whose d ln m/d ln V was 1 or more, another meta-GGA found no magnetic order in half, and typically differed by a factor of two in the rest."}, "notes": ["The remaining notes are on the crystal's structure and ground state.", "r²SCAN puts the magnetic metals Cr, Fe and Co too low in energy beside many of their compounds, so one that has been made can seem unstable, most of all where that element is among its competing phases.", "r²SCAN can give a metal moments that are too large, or that the real one lacks, and can choose the wrong order."], "caution": "Some of these results are doubtful; see the notes after them.", "structure": {"cell": {"a": 5.716, "b": 11.431, "c": 2.842}, "sites": [["Fe", "2a", 0, 0, 0], ["Fe", "4i", 0, 0.2482, 0], ["Fe", "8q", 0.2462, 0.3767, 0.5], ["Co", "2b", 0.5, 0, 0]], "relaxed_in": "r²SCAN", "starting_structure": "a calculated one from the Alexandria database"}, "values": {"log_moment_slope_with_log_volume": 0.49, "hydrostatic_bulk_modulus_GPa": 187}, "ground_state": {"method": "r²SCAN", "program": "dft", "energy_above_hull_meV_per_atom": 2, "magnetic_order": "ferromagnetic"}, "notes_on_the_results": {"notes": ["With 2% less and more volume (steps of 0.02 in ln V), and the shape and atoms relaxed, in the same magnetic order, the pressure changes by +3.77 and −3.70 GPa, which is a bulk modulus of 187 GPa. Each 1% of volume changes a by 0.35%, b by 0.33% and c by 0.32%.", "The integral of the spin density's size, which is 2.87 μB per atom, changes by −1.12% when squeezed and by +0.84% when stretched, so d ln m/d ln V is 0.49. The net moment changes by −0.190 and +0.107 μB per formula unit.", "Its elastic constants didn't settle whether the structure is mechanically stable, and these results are for it with its symmetry kept."]}, "run_times": {"this_property": ["r²SCAN relaxation in a fixed cell, 8 runs (8 atoms, 864 k-points, spin-polarised): from 20 s to 34 s (both of those: 3 steps) on 16 vCPUs, summing to 3.4 min."]}}